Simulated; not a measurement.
{"series": "Ions by the loss of X from PPhX2, in the gas", "what_changes": "the ligand X", "about": "These values are gathered from the members' own records, and the series may have further members that aren't given here. A pair of members is compared in the methods that have both. The methods disagree on it if two put it in opposite orders, each by more than any stated margin, and it's otherwise too close to tell if one is within that margin. Signs are counted likewise. A percentage is null where the mean size is within the margin. Agreement between methods doesn't show that they're right.", "quantities": [{"quantity": "the threshold at 0 K of dissociative attachment, with the electron on what is lost, in eV", "methods_and_checks": ["A threshold is the least energy that an electron has to bring for the parts at rest, with no barrier or resonance calculated, and a negative one means that the step gives out energy. Single points in PySCF, in a triple-zeta basis with diffuse functions (quadruple zeta for CCSD(T)), on ωB97X-D3(BJ) structures, with a shared spin–orbit shift and, unless the value is vertical, zero-point energy. A member may never have been made. Each ion has the lowest form that any start reached. Other isomers weren't searched for, and may lie lower. Thresholds of attachment aren't checked against measurements."], "members": [{"member": "e⁻ + PH2Ph → PHPh + H⁻ (X = H)", "ωB97M-V": 2.5, "PBE0-D3(BJ)": 2.51, "r²SCAN-D4": 2.39, "B2GP-PLYP-D3(BJ)": 2.72, "CCSD(T)": 2.53}, {"member": "e⁻ + PMe2Ph → PMePh + CH3⁻ (X = Me)", "ωB97M-V": 2.94, "PBE0-D3(BJ)": 2.93, "r²SCAN-D4": 2.77, "B2GP-PLYP-D3(BJ)": 2.99, "CCSD(T)": 2.9}, {"member": "e⁻ + PPhCl2 → PPhCl + Cl⁻ (X = Cl)", "ωB97M-V": -0.25, "PBE0-D3(BJ)": -0.29, "r²SCAN-D4": -0.38, "B2GP-PLYP-D3(BJ)": -0.22, "CCSD(T)": -0.28}], "agreement": {"margin": 0.05, "all methods": {"on_each_member's_sign": {"agree": 3, "disagree": 0}, "on_each_pair's_order": {"agree": 3, "disagree": 0}}, "PBE0-D3(BJ) against ωB97M-V": {"on_each_member's_sign": {"agree": 3, "disagree": 0}, "on_each_pair's_order": {"agree": 3, "disagree": 0}, "mean_difference": -0.0133, "mean_absolute_difference_as_percent_of_the_mean_size": 1.1, "mean_absolute_difference_in_changes_between_members_as_percent_of_their_mean_size": 1.6}, "r²SCAN-D4 against ωB97M-V": {"on_each_member's_sign": {"agree": 3, "disagree": 0}, "on_each_pair's_order": {"agree": 3, "disagree": 0}, "mean_difference": -0.137, "mean_absolute_difference_as_percent_of_the_mean_size": 7.2, "mean_absolute_difference_in_changes_between_members_as_percent_of_their_mean_size": 1.9}, "B2GP-PLYP-D3(BJ) against ωB97M-V": {"on_each_member's_sign": {"agree": 3, "disagree": 0}, "on_each_pair's_order": {"agree": 3, "disagree": 0}, "mean_difference": 0.1, "mean_absolute_difference_as_percent_of_the_mean_size": 5.3, "mean_absolute_difference_in_changes_between_members_as_percent_of_their_mean_size": 6.0}, "CCSD(T) against ωB97M-V": {"on_each_member's_sign": {"agree": 3, "disagree": 0}, "on_each_pair's_order": {"agree": 3, "disagree": 0}, "mean_difference": -0.0133, "mean_absolute_difference_as_percent_of_the_mean_size": 1.8, "mean_absolute_difference_in_changes_between_members_as_percent_of_their_mean_size": 2.2}}}, {"quantity": "the threshold at 0 K of dissociative ionisation, in eV", "methods_and_checks": ["A threshold is the least energy that an electron has to bring for the parts at rest, with no barrier or resonance calculated, and a negative one means that the step gives out energy. Single points in PySCF, in a triple-zeta basis with diffuse functions (quadruple zeta for CCSD(T)), on ωB97X-D3(BJ) structures, with a shared spin–orbit shift and, unless the value is vertical, zero-point energy. A member may never have been made. Each ion has the lowest form that any start reached. Other isomers weren't searched for, and may lie lower. The check that follows covers only the members that are marked as within it. On 16 measured thresholds of dissociative ionisation (of halomethanes, three hydrides and three carbonyls), ωB97M-V is off by a mean of 0.25 eV (2.1%), which passes the limit of 3% that was set beforehand, as do its trends."], "members": [{"member": "e⁻ + PMe2Ph → PMePh⁺ + CH3 + 2 e⁻ (X = Me)", "ωB97M-V": 10.11, "PBE0-D3(BJ)": 10.09, "r²SCAN-D4": 9.92, "B2GP-PLYP-D3(BJ)": 10.01, "CCSD(T)": 10.18}, {"member": "e⁻ + PPhCl2 → PPhCl⁺ + Cl + 2 e⁻ (X = Cl)", "ωB97M-V": 10.75, "PBE0-D3(BJ)": 10.75, "r²SCAN-D4": 10.71, "B2GP-PLYP-D3(BJ)": 10.63, "CCSD(T)": 10.74}], "agreement": {"margin": 0.05, "all methods": {"on_each_member's_sign": {"agree": 2, "disagree": 0}, "on_each_pair's_order": {"agree": 1, "disagree": 0}}, "PBE0-D3(BJ) against ωB97M-V": {"on_each_member's_sign": {"agree": 2, "disagree": 0}, "on_each_pair's_order": {"agree": 1, "disagree": 0}, "mean_difference": -0.01, "mean_absolute_difference_as_percent_of_the_mean_size": 0.1, "mean_absolute_difference_in_changes_between_members_as_percent_of_their_mean_size": 3.1}, "r²SCAN-D4 against ωB97M-V": {"on_each_member's_sign": {"agree": 2, "disagree": 0}, "on_each_pair's_order": {"agree": 1, "disagree": 0}, "mean_difference": -0.115, "mean_absolute_difference_as_percent_of_the_mean_size": 1.1, "mean_absolute_difference_in_changes_between_members_as_percent_of_their_mean_size": 23.4}, "B2GP-PLYP-D3(BJ) against ωB97M-V": {"on_each_member's_sign": {"agree": 2, "disagree": 0}, "on_each_pair's_order": {"agree": 1, "disagree": 0}, "mean_difference": -0.11, "mean_absolute_difference_as_percent_of_the_mean_size": 1.1, "mean_absolute_difference_in_changes_between_members_as_percent_of_their_mean_size": 3.1}, "CCSD(T) against ωB97M-V": {"on_each_member's_sign": {"agree": 2, "disagree": 0}, "on_each_pair's_order": {"agree": 1, "disagree": 0}, "mean_difference": 0.03, "mean_absolute_difference_as_percent_of_the_mean_size": 0.4, "mean_absolute_difference_in_changes_between_members_as_percent_of_their_mean_size": 12.5}}}, {"quantity": "the threshold at 0 K of dissociative attachment, with the electron on what remains, in eV", "methods_and_checks": ["A threshold is the least energy that an electron has to bring for the parts at rest, with no barrier or resonance calculated, and a negative one means that the step gives out energy. Single points in PySCF, in a triple-zeta basis with diffuse functions (quadruple zeta for CCSD(T)), on ωB97X-D3(BJ) structures, with a shared spin–orbit shift and, unless the value is vertical, zero-point energy. A member may never have been made. Each ion has the lowest form that any start reached. Other isomers weren't searched for, and may lie lower. Thresholds of attachment aren't checked against measurements."], "members": [{"member": "e⁻ + PMe2Ph → PMePh⁻ + CH3 (X = Me)", "ωB97M-V": 1.77, "PBE0-D3(BJ)": 1.66, "r²SCAN-D4": 1.41, "B2GP-PLYP-D3(BJ)": 1.66, "CCSD(T)": 1.66}, {"member": "e⁻ + PPhCl2 → PPhCl⁻ + Cl (X = Cl)", "ωB97M-V": 1.71, "PBE0-D3(BJ)": 1.65, "r²SCAN-D4": 1.58, "B2GP-PLYP-D3(BJ)": 1.6, "CCSD(T)": 1.55}], "agreement": {"margin": 0.05, "all methods": {"on_each_member's_sign": {"agree": 2, "disagree": 0}, "on_each_pair's_order": {"agree": 0, "disagree": 1}}, "PBE0-D3(BJ) against ωB97M-V": {"on_each_member's_sign": {"agree": 2, "disagree": 0}, "on_each_pair's_order": {"agree": 0, "disagree": 0, "too_close_to_tell": 1}, "mean_difference": -0.085, "mean_absolute_difference_as_percent_of_the_mean_size": 4.9, "mean_absolute_difference_in_changes_between_members_as_percent_of_their_mean_size": 83.3}, "r²SCAN-D4 against ωB97M-V": {"on_each_member's_sign": {"agree": 2, "disagree": 0}, "on_each_pair's_order": {"agree": 0, "disagree": 1}, "mean_difference": -0.245, "mean_absolute_difference_as_percent_of_the_mean_size": 14.1, "mean_absolute_difference_in_changes_between_members_as_percent_of_their_mean_size": 383.3}, "B2GP-PLYP-D3(BJ) against ωB97M-V": {"on_each_member's_sign": {"agree": 2, "disagree": 0}, "on_each_pair's_order": {"agree": 1, "disagree": 0}, "mean_difference": -0.11, "mean_absolute_difference_as_percent_of_the_mean_size": 6.3, "mean_absolute_difference_in_changes_between_members_as_percent_of_their_mean_size": 0.0}, "CCSD(T) against ωB97M-V": {"on_each_member's_sign": {"agree": 2, "disagree": 0}, "on_each_pair's_order": {"agree": 1, "disagree": 0}, "mean_difference": -0.135, "mean_absolute_difference_as_percent_of_the_mean_size": 7.8, "mean_absolute_difference_in_changes_between_members_as_percent_of_their_mean_size": 83.3}}}]}